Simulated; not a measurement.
{"formula": "AgMg2PuO6", "space_group": "R3", "property": "refractive index and optical absorption", "method": {"name": "r²SCAN by independent particles, moved to HSE06's gap, without excitons, local fields, phonons or spin–orbit coupling", "program": "dft", "known_error": "We have no test on magnets, and in our tests on 54 other crystals with direct gaps over 1.2 eV, it missed the refractive index measured below the gap by 3% on average."}, "notes": ["In a magnet one shift for all transitions is crude, and those within an ion's own shell, which colour many such crystals, are missing. With Pu, spin–orbit coupling could lower the edge by anything from almost nothing to about 1.2 eV, and no value from this spectrum is corrected for that. If p, d or f levels of Pu form a band edge, spin–orbit coupling mixes them, which can brighten a weak or forbidden transition, though not one that parity forbids. r²SCAN misplaces the f levels of Pu, so the transitions from or to them are unreliable.", "Spin–orbit coupling, which is left out, splits a partly filled f shell, and may change the gap and this spectrum markedly.", "The onsets share the error of HSE06's gap. We have no test on such magnets, and in our tests on four magnetic dioxides of actinides HSE06 missed the measured gap by 0.3 eV on average.", "The remaining notes are on the crystal's structure and ground state.", "A partly filled 5f shell has several states in r²SCAN, and a calculation can end in one that is up to 0.1 eV per atom above the lowest, with another gap and another ranking of the magnetic orders.", "r²SCAN puts the filled 5f levels of plutonium too high and the empty ones too low, so the real gap may be much wider than r²SCAN's, as it was by 1.5 to 2 eV in our tests of three dioxides.", "With spin–orbit coupling a gap in r²SCAN is usually too narrow, so it needn't be nearer the real one than the gap without.", "r²SCAN can choose the wrong magnetic order, or give one to a crystal that really has none."], "caution": "The crystal's structure or ground state is in some doubt; see the notes after the results.", "structure": {"cell": {"a": 5.382, "c": 14.642}, "sites": [["Ag", "3a", 0, 0, 0], ["Mg", "3a", 0, 0, 0.2056], ["Mg", "3a", 0, 0, 0.7244], ["Pu", "3a", 0, 0, 0.521], ["O", "9b", 0.0056, 0.3325, 0.1199], ["O", "9b", 0.0713, 0.7094, 0.2751]], "relaxed_in": "r²SCAN", "starting_structure": "a calculated one from the Alexandria database"}, "values": {"refractive_index_at_long_wavelengths": 2.58, "electronic_permittivity": 6.68, "refractive_index_at_589_nm": 4.23, "refractive_index_at_589_nm_by_polarisation": {"across c": 3.91, "along c": 4.79}, "birefringence_at_long_wavelengths": 0.07, "birefringence_at_589_nm": 0.874, "abbe_number": null, "onset_of_direct_absorption_at_1_per_μm_eV": 2.03, "onset_above_band_gap_eV": 0.22, "onset_of_direct_absorption_at_10_per_μm_eV": 2.09, "direct_absorption_at_589_nm_per_μm": 14, "efficiency_of_an_ideal_solar_cell_0.5_μm_thick_by_direct_absorption_percent": 19.4}, "ground_state": {"method": "r²SCAN", "program": "dft", "energy_above_hull_meV_per_atom": 73, "magnetic_order": "antiferromagnetic", "kind_of_order_is_decided_in_this_method": false}, "notes_on_the_results": {"notes": ["Every transition is moved up by 0.89 eV, which makes the least direct gap 2.01 eV, as in HSE06. The band gap in HSE06 is 1.81 eV, and without phonons nothing is absorbed between the two.", "The transition across r²SCAN's least direct gap is forbidden or nearly so: its Kane energy 2|p|²/m is under 0.01 eV. No transition at that point up to 3.0 eV higher has a mean Kane energy of 1 eV. But absorption is strong just above that gap, so the transition across the least direct gap doesn't describe the edge.", "The polarisations' onsets lie close together: their spread, from where one reaches 1 per μm to where all do, is 0.01 eV.", "Up to 9 eV, the mean ε₂, smoothed by 0.1 eV, has 6 peaks, of which the lowest in energy and the most prominent are 11 at 2.4 eV, 4.4 at 3.3 eV, 4.9 at 4.1 eV and 4.2 at 5.7 eV.", "Light of 589 nm lies above the direct gap, so the index there is the real part of a complex one, which we haven't tested and which can change fast with the wavelength. The mean index doesn't rise from 656 nm to 486, where it is 3.27 and 1.68, so it has no Abbe number.", "Sunlight (AM1.5G) offers 19.5 mA/cm² above the band gap of 1.81 eV, of which a film 500 nm thick on a mirror, with no reflection at its front, absorbs 14.1 by direct transitions. With only the radiative loss of a perfect absorber with that gap, a film's efficiency would be 19.4%.", "The remaining notes are on the crystal's structure and ground state.", "The ground state's moments on plutonium are the spins alone, without the orbital moments that spin–orbit coupling brings. The real moments on plutonium, and their order, may be quite different, or they may vanish.", "The magnetic order is undecided, since the lowest states are too close to rank with confidence.", "The gap depends on the order: in r²SCAN and on the same k-points, another state, with a net moment of 1.0 μB per formula unit, has a gap that is 0.13 eV narrower."]}, "run_times": {"this_property": ["HSE06 single point with band energies, 2 runs (20 atoms, 32 k-points, bands at 3 k-points, spin-polarised): 3.7 to 6.7 min each on 16 vCPUs (Intel Xeon).", "PBEsol+U single point, 2 runs (20 atoms, 16 k-points, spin-polarised): 17 to 31 s each on 4 vCPUs (Intel Xeon).", "PBEsol+U search for the lowest filling of the orbitals (20 atoms, 16 k-points, spin-polarised, light settings): 21 s on 4 vCPUs (Intel Xeon).", "r²SCAN single point with independent-particle optics, 2 runs (20 atoms, 196 k-points, spin-polarised): 1.8 min (1 k-point for the optics, 50 empty bands) and 18 min (80 empty bands, k·p interpolation between the k-points) on 16 vCPUs (Intel Xeon).", "Together these used 8.3 vCPU-hours."]}}